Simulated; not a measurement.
{"formula": "Cu2HgSiTe2Se2", "space_group": "C2", "property": "piezoelectric response", "method": {"name": "r²SCAN+rVV10, from the Berry phases and stresses of strained cells, the Born charges and the vibrations at Γ, at 0 K, with the response to a field in r²SCAN", "program": "dft", "known_error": "In our tests of r²SCAN on three crystals like wurtzite, d₃₃ was 2 to 20% from the measured one, and a soft crystal's coefficients, or those whose electrons' and atoms' parts largely cancel, can be much further off."}, "notes": ["The coefficients are the independent ones of one domain, in Voigt's notation, with x along a and y in the plane of a and b. e is for a held strain, and d for a free crystal.", "The values leave out spin–orbit coupling.", "The remaining notes are on the crystal's structure and ground state.", "r²SCAN+rVV10 puts Cu's and Ag's filled d levels too high, so such a compound's gap is typically 0.6 to 1.1 eV too narrow, and can close."], "caution": "Some of these results are doubtful; see the notes after them.", "values": {"largest_longitudinal_e_C_per_m2": null, "largest_longitudinal_d_pC_per_N": null, "largest_shear_d_pC_per_N": null, "size_of_hydrostatic_d_pC_per_N": null, "largest_longitudinal_g_mV_m_per_N": null, "largest_thickness_coupling_k2_percent": null, "largest_shear_thickness_coupling_k2_percent": null, "largest_clamped_film_e31f_C_per_m2": null, "largest_harvesting_figure_GPa": null, "e_C_per_m2": null, "d_pC_per_N": null}, "structure": {"cell": {"a": 12.661, "b": 5.932, "c": 5.909, "beta": 116.7}, "sites": [["Cu", "4c", 0.2499, 0, 0.2774], ["Hg", "2a", 0, 0.507, 0], ["Si", "2b", 0, 0.0332, 0.5], ["Te", "4c", 0.1391, 0.7859, 0.8607], ["Se", "4c", 0.1297, 0.2366, 0.4011]], "relaxed_in": "r²SCAN+rVV10", "starting_structure": "a calculated one from the Open Quantum Materials Database"}, "ground_state": {"method": "r²SCAN+rVV10", "program": "dft", "energy_above_hull_meV_per_atom": 31, "magnetic_order": "none"}, "notes_on_the_results": {"notes": ["The numbers that follow are only as calculated, and are too unsure to count as results. In r²SCAN+rVV10 the least direct gap is only 0.23 eV, under our limit of 0.3 eV, below which the response to a field may not be converged.", "Piezoelectric stress coefficients, with x along a and y in the plane of a and b: e₁₄ = 0.07, e₁₆ = 0.13, e₂₁ = 0.29, e₂₂ = 0.10, e₂₃ = −0.15, e₂₅ = −0.14, e₃₄ = −0.07 and e₃₆ = −0.25 C/m². Strain coefficients, for a free crystal, as calculated but too unsure to count: d₁₄ = 2.1, d₁₆ = 3.7, d₂₁ = 3.3, d₂₂ = 1.5, d₂₃ = −3.7, d₂₅ = −3.6, d₃₄ = −2.2 and d₃₆ = −7.4 pC/N.", "Elastic constants, with the atoms free and no field: C₁₁ = 95.0, C₁₂ = 52.6, C₁₃ = 40.8, C₂₂ = 84.7, C₂₃ = 52.9, C₃₃ = 91.8, C₄₄ = 34.2, C₅₅ = 21.3, C₆₆ = 33.7, C₁₅ = −11.4, C₂₅ = 1.3, C₃₅ = 7.6 and C₄₆ = 0.0 GPa.", "The longitudinal e is largest in size along (x, y, z) = (−0.74, 0.63, 0.25), at +0.27 C/m². Of that, −0.74 comes from the electrons with the atoms held, and +1.01 from the atoms' shifts.", "A plate's most nearly longitudinal thickness vibration has a coupling k² of up to 0.5%, with the plate's normal along (x, y, z) = (−0.73, 0.64, 0.25). Along it, the static permittivity with the cell held is 16.3, and the stiffness against stretching is 108 GPa. A shear thickness vibration's k² is up to 1.4%, with the normal along (x, y, z) = (−0.29, 0.71, 0.65). Its motion is along (x, y, z) = (0.92, 0.01, 0.39), with an e of 0.28 C/m² in size and a stiffness at zero field of 33.7 GPa. The static permittivity along that normal is 17.5.", "In a film that its substrate holds in the plane, the transverse coefficient e₃₁,f, which is the charge on its faces for a stretch in the plane, is up to 0.30 C/m² in size, with the film's normal along (x, y, z) = (0.36, 0.51, 0.78). With that normal, e₃₁,f is +0.30 C/m² for a stretch along (x, y, z) = (0.84, −0.54, −0.04), against +0.08 for one across that. Of the +0.30, −0.61 comes from the electrons with the atoms held, and +0.91 from the atoms' shifts. The harvesting figure e₃₁,f²/ε is up to 0.6 GPa, with the normal along (x, y, z) = (0.37, 0.51, 0.77), where the film's relative permittivity is 16.6.", "In size, the largest longitudinal d is 3.6 pC/N, along (x, y, z) = (−0.74, 0.64, 0.23). The largest voltage coefficient g of a plate with electrodes on its faces, which is d over the free crystal's permittivity, both along its normal, is 24.8 mV m/N, along (x, y, z) = (−0.76, 0.61, 0.21). The largest shear coefficient of any cut is 8.7 pC/N in size, with the field along c, which is (x, y, z) = (−0.45, 0.00, 0.89), and the shear in the plane normal to the field. The hydrostatic coefficient, which is the polarisation that an equal pressure on all sides gives, is 1.1 pC/N in size. For a field along the polar axis, in whichever sense gives the larger result, the least of the three principal strain coefficients is −3.8 pC/N.", "The electrons' and the atoms' parts largely cancel, so e and the figures that follow from it are rough."]}, "run_times": {"this_property": ["r²SCAN+rVV10 finite-difference Γ-point phonons with their ground state (8 atoms, 200 k-points): 3.6 min on 16 vCPUs (AMD EPYC).", "r²SCAN DFPT permittivity and Born charges with their ground state (8 atoms, 200 k-points, 9×9×9 k-mesh for the density and further k-points of its own for the field's response): 2.8 min on 16 vCPUs (AMD EPYC).", "r²SCAN+rVV10 single point with Berry-phase polarisation, 9 runs (8 atoms, 8×8×8 k-mesh): 71 s to 2.0 min each on 16 vCPUs (AMD EPYC), summing to 14 min.", "Together these used 5.4 vCPU-hours."]}}